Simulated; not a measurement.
{"formula": "CoInSb", "space_group": "F-43m", "property": "Bader charges", "method": {"name": "r²SCAN, with Bader's analysis of the density", "program": "our DFT code", "known_error": "In our tests on over 100 crystals, our DFT code's and VASP's mean charges of an element differed by 0.01 e in the median, and by about 0.3 e at most, in perchlorates, where our DFT code's match a calculation with all the electrons."}, "notes": ["A Bader charge is not an oxidation state: in a salt it's usually smaller, and in an alloy it also counts how the atoms share the space.", "Our own script averages the atoms' charges, and gives any maximum of the density on a bond between two like atoms of a non-metal or metalloid to those atoms.", "Electrons between the atoms, as in an electride, count as an atom's unless the density has a maximum there.", "The values leave out spin–orbit coupling.", "The remaining notes are on the crystal's structure and ground state.", "r²SCAN puts the magnetic metals Cr, Fe and Co too low in energy beside many of their compounds, so one that has been made can seem unstable, most of all where that element is among its competing phases."], "caution": "The crystal's structure or ground state is in some doubt; see the notes after the results.", "structure": {"cell": {"a": 6.166}, "sites": [["Co", "4a", 0, 0, 0], ["In", "4c", 0.25, 0.25, 0.25], ["Sb", "4d", 0.75, 0.75, 0.75]], "relaxed_in": "r²SCAN", "starting_structure": "a calculated one from the Alexandria database"}, "values": {"mean_charges_e": {"Co": -0.34, "In": 0.51, "Sb": -0.17}, "mean_basin_volumes_Å3": {"Co": 14.5, "In": 19.0, "Sb": 25.2}}, "ground_state": {"method": "r²SCAN", "program": "our DFT code", "energy_above_hull_meV_per_atom": 196, "magnetic_order": "antiferromagnetic"}, "notes_on_the_results": {"notes": ["The remaining notes are on the crystal's structure and ground state.", "Only some starts reach its moments, and DFT often gives such a metal moments that the real one lacks, so this one's may not be real."]}, "run_times": {"this_property": ["Our DFT code, r²SCAN single point with Bader charges (6 atoms, 2,048 k-points, spin-polarised): 45 s on 16 vCPUs (Intel Xeon)."]}}